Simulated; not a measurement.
{"formula": "La2OSeF2", "space_group": "R-3m", "property": "point defect", "of": {"defect": "La vacancy", "site": ["La", "6c", 0, 0, 0.1332]}, "method": {"name": "r²SCAN supercell at one k-point, searched from several starting structures in PBEsol, corrected for its size, and set against HSE06's band edges", "program": "VASP 6.6.1, with our DFT code for the band edges and the permittivity, and pydefect 0.10.1 for the correction", "known_error": "This sort of defect wasn't checked systematically, but donors' levels deeper than 0.1 eV were 0.4 eV from measured ones on average, and anion vacancies' 0.6 eV, and localised holes were up to 0.8 eV too deep; formation energies were 0.5 eV off for Schottky and Frenkel pairs, nearly all in halides, and a like calculation of neutral oxygen vacancies was 0.8 eV off."}, "notes": ["The remaining notes are on the crystal's structure and ground state.", "The gap in r²SCAN is typically 20 to 30% too narrow, by our tests."], "caution": "Some of these results are doubtful; see the notes after them.", "values": {"host_band_gap_eV": 3.76, "stable_charges": [1, -2, -3], "transition_levels": [{"charges": "+1/-2", "above_valence_band_eV": 0.9, "below_conduction_band_eV": 2.86}, {"charges": "-2/-3", "above_valence_band_eV": 1.17, "below_conduction_band_eV": 2.59, "kind": "hole localised at the defect"}], "formation_energy_with_fermi_level_at_valence_band_top_eV": {"+1": 3.87, "0": 5.26, "-1": 5.95, "-2": 6.58, "-3": 7.75}, "formation_energy_with_fermi_level_in_mid_gap_eV": 2.1, "growth_for_these_energies": {"favours_the_defect": "most", "chemical_potentials_from_elements_at_0_K_eV": {"La": -5.44}, "in_equilibrium_with": ["solid La₂SeF₄ (structure by analogy)", "solid La₂O₂Se from the Materials Project", "solid LaOF from the Materials Project", "solid La₄O₄Se₃ from the Materials Project"]}, "opposite_growth": {"chemical_potentials_from_elements_at_0_K_eV": {"La": -1.29}, "in_equilibrium_with": ["solid La₂SeF₄ (structure by analogy)", "solid La₂O₂Se from the Materials Project", "solid LaOF from the Materials Project", "solid LaSe from the Materials Project"], "adds_to_formation_energy_eV": 4.14}, "unpaired_electrons": {"+1": 0, "-2": 1, "-3": 0}, "capture_of_a_carrier": {"charge_before": 1, "captures": "electron", "zero_phonon_line_eV": 2.37, "relaxation_energy_eV": 1.23, "mean_phonon_energy_meV": 24, "huang_rhys_factor": 50.2, "classical_barrier_to_nonradiative_capture_eV": 0.27, "emission_peak_if_radiative_eV": 1.14, "emission_width_at_300_K_eV": 0.61}}, "structure": {"cell": {"a": 4.154, "c": 44.643}, "sites": [["La", "6c", 0, 0, 0.1332], ["La", "6c", 0, 0, 0.2934], ["O", "6c", 0, 0, 0.1862], ["Se", "6c", 0, 0, 0.4207], ["F", "6c", 0, 0, 0.0358], ["F", "6c", 0, 0, 0.348]], "relaxed_in": "r²SCAN", "starting_structure": "a calculated one from the Open Quantum Materials Database"}, "ground_state": {"method": "r²SCAN", "program": "our DFT code", "energy_above_hull_meV_per_atom": 16, "magnetic_order": "none"}, "notes_on_the_results": {"notes": ["Charges from +1 to −3 were calculated, in a supercell of 84 atoms whose images lie 11.0 Å apart. There, at one mean-value k-point, away from Γ, VASP relaxed 26 defect structures with PBEsol, and then, with r²SCAN, the best at each charge that the defect held. A relaxation stops, often at its first step in the second functional, once it is predicted to gain under 4 meV more in the first or 8 meV in the second, and that gain is counted. One that runs out of steps may have up to 50 meV left. The size correction (after Kumagai and Oba) uses a static permittivity of 15.7 to 15.9 by axis. Of two sites it is on the one that is lowest at a charge of −3, by 0.01 eV in PBEsol. Its other charges were started only there, and on another site its levels may differ.", "Aligned by the mean electrostatic potential, HSE06's valence-band top lies 0.31 eV below r²SCAN's, and its conduction-band bottom 0.37 eV above r²SCAN's, whose gap is 3.08 eV with the supercell's settings. Unless it is said below, a deep level stays put while those edges move, so its depth changes by that edge's shift.", "The level (+1/−2) takes more than one electron at once (negative U), and there the charge 0 lies 0.49 eV higher and −1 lies 0.27 eV higher. At the level (−2/−3) the hole is localised on a single Se (one with 5 La neighbours). Its energy is taken from the orbital that it empties, in the distorted cell with that orbital filled, since r²SCAN would spread it out, and moves with the valence-band top from r²SCAN to HSE06.", "At a charge of −3, its 4 nearest O (at first 2.37 to 2.48 Å away) move by 0.2 to 0.5 Å outwards. At a charge of +1, one Se atom nearby moves 2.4 Å towards the site, and then has 2 Se at 2.39 Å. At a charge of −2 the defect has the localised hole. 58% of its orbital is on one Se, with 12% on another Se nearby. The first Se's 5 bonds to La, of 3.11 to 3.17 Å, lengthen by between 0.07 and 0.31 Å. The Se moves 0.24 Å relative to those neighbours.", "At a charge of −1 it or the atoms near it can rearrange, but the best such structure that was found misses being stable by 0.27 eV where it comes nearest: its 4 nearest O (at first 2.37 to 2.48 Å away) move by 0.2 to 0.6 Å outwards, and two Se have formed a bond of 2.41 Å.", "These energies put the crystal 2 meV per atom above its competing phases of other formulas, which is within the functional's error, so it is taken as level with them, which narrows the chemical potentials' range or fixes them.", "At a charge of +1 the defect can capture an electron from the conduction-band bottom, which frees 2.37 eV. The atoms then move, by 8.3 amu^½ Å in mass-weighted distance, and give 1.23 eV to phonons, so the emission peaks at 1.14 eV. Of that relaxation, 0.22 eV is the correction for the cell's size, mostly for the ions' polarisation beyond it. The motion and its forces are only those within the cell. By the forces that set off that motion, the phonons' mean energy is 24 meV, and so the Huang–Rhys factor is 50. That makes the band 0.41 eV wide at half its height in the cold, and 0.61 eV at 300 K. The two states' parabolas cross 0.27 eV up, which is the classical barrier to capture without light. Any error in HSE06's gap passes into these energies. This capture is at the level (+1/0), 1.39 eV above the valence-band top and 2.37 eV below the conduction-band bottom. That isn't among the levels above, since the state at a charge of 0 misses being stable by 0.49 eV where it comes nearest. In that state, with one unpaired electron and 85% of the atoms' spin on two Se, one Se atom nearby moves 1.7 Å towards the site, and then has 1 Se at 2.36 Å. Stiff modes rule the phonons' mean energy, so the Huang–Rhys factor is a lower bound. In our tests in GaN, this method's emission peaks were 0.15 to 0.9 eV too low.", "At a charge of +1 and −1 at least one starting structure didn't settle, or rearranged the whole cell, and is left out. At a charge of −1 or above, the vacancy's holes can bond the anions around it in many ways. So further starting structures brought those anions together, or moved one towards the empty site. The most promising new structures, if any, were also relaxed in r²SCAN, and count where it finds them clearly lower. A still lower one isn't ruled out. Much of the conduction-band bottom lies on La, whose 4f levels r²SCAN misplaces, so the defect's levels are less sure than usual.", "By this method a hole also traps itself in the perfect crystal, by perhaps 0.22 eV, so no more than the rest of its depth binds it to the defect.", "F₂ and O₂ are taken as no richer than at 1000 K and 1 bar, and all else is at 0 K. With the Fermi level less than 1.18 eV below the conduction-band bottom its energy is below zero, so it would form until it had pushed the Fermi level back.", "The size correction reaches 1.6 eV, so the energy at a charge of −3 is less sure. Only the nearest neighbours are listed, so longer bonds may be left out. HSE06 often makes so wide a gap too narrow, by a few tenths of an eV or, in the widest, by over 2 eV, so levels may lie further from one edge or both than is given, and one just inside the true gap may be missed. The edges' error also passes into the formation energies of charged states, and of those with a shallow or localised carrier.", "The remaining notes are on the crystal's structure and ground state.", "The crystal lies 16 meV per atom above another structure of this formula, one from OQMD in space group P6_3/m."]}, "run_times": {"this_property": ["Our DFT code, r²SCAN single point (12 atoms, 49 k-points): 5 s on 4 vCPUs (AMD EPYC).", "Our DFT code, HSE06 single point with band energies (12 atoms, 25 k-points, bands at 3 k-points): 45 s on 16 vCPUs (AMD EPYC).", "Our DFT code, r²SCAN single point with band energies (12 atoms, 100 k-points, bands at 4 k-points): 11 s on 4 vCPUs (AMD EPYC).", "Our DFT code, r²SCAN DFPT Γ-point phonons, permittivity and Born charges with their ground state (12 atoms, 49 k-points, further k-points of its own for the field's response): 29 s on 16 vCPUs (AMD EPYC).", "pydefect, finite-size charge corrections, 31 runs: 2 to 7 s each on 4 vCPUs, summing to 78 s.", "Its runs, timed or not, include those on the perfect crystal, and any on an element, but not those behind its hull of competing phases."]}}